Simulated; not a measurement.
{"formula": "Ga3Cm(BO3)4", "space_group": "R32", "property": "refractive index and optical absorption", "method": {"name": "r²SCAN by independent particles, moved to HSE06's gap, without excitons, local fields, phonons or spin–orbit coupling", "program": "dft", "known_error": "We have no test on magnets, and in our tests on 54 other crystals with direct gaps over 1.2 eV, it missed the refractive index measured below the gap by 3% on average."}, "notes": ["In a magnet one shift for all transitions is crude, and those within an ion's own shell, which colour many such crystals, are missing. If p, d or f levels of Cm form a band edge, spin–orbit coupling mixes them, which can brighten a weak or forbidden transition, though not one that parity forbids. r²SCAN misplaces the f levels of Cm, so the transitions from or to them are unreliable.", "Spin–orbit coupling, which is left out, narrows the band gap by an estimated 0.61 eV, and may move the onsets by as much.", "The onsets share the error of HSE06's gap. We have no test on such magnets, and in our tests on four magnetic dioxides of actinides HSE06 missed the measured gap by 0.3 eV on average.", "Coordinates of k are in the reciprocal axes of the conventional cell.", "The remaining notes are on the crystal's structure and ground state.", "Nearly all the compounds of Cm from which the hull is built are copies of like elements' compounds, so a missing competing phase is likelier than usual.", "The gap in r²SCAN is typically 20 to 30% too narrow, by our tests.", "With spin–orbit coupling a gap in r²SCAN is usually too narrow, so it needn't be nearer the real one than the gap without.", "r²SCAN can choose the wrong magnetic order, or give one to a crystal that really has none."], "caution": "The crystal's structure or ground state is in some doubt; see the notes after the results.", "structure": {"cell": {"a": 9.5, "c": 7.491}, "sites": [["Ga", "9d", 0.4479, 0, 0], ["Cm", "3a", 0, 0, 0], ["B", "3b", 0, 0, 0.5], ["B", "9e", 0.555, 0, 0.5], ["O", "9e", 0.1456, 0, 0.5], ["O", "9e", 0.4094, 0, 0.5], ["O", "18f", 0.028, 0.8126, 0.187]], "relaxed_in": "r²SCAN", "starting_structure": "a guess, made by putting other elements into another crystal's structure, with its cell estimated from like compounds, by learned potentials and a fit to DFT's volumes"}, "values": {"refractive_index_at_long_wavelengths": 1.77, "electronic_permittivity": 3.14, "refractive_index_at_589_nm": 1.79, "refractive_index_at_589_nm_by_polarisation": {"across c": 1.81, "along c": 1.75}, "birefringence_at_long_wavelengths": 0.058, "birefringence_at_589_nm": 0.06, "abbe_number": 74, "onset_of_direct_absorption_at_1_per_μm_eV": 6.86, "onset_above_band_gap_eV": 0.47, "onset_of_direct_absorption_at_10_per_μm_eV": 7.72, "direct_absorption_at_589_nm_per_μm": 0, "efficiency_of_an_ideal_solar_cell_0.5_μm_thick_by_direct_absorption_percent": 0.0}, "ground_state": {"method": "r²SCAN", "program": "dft", "energy_above_hull_meV_per_atom": 6, "magnetic_order": "ferromagnetic", "kind_of_order_is_decided_in_this_method": false}, "notes_on_the_results": {"notes": ["Every transition is moved up by 1.95 eV, which makes the least direct gap 6.62 eV, as in HSE06. The band gap in HSE06 is 6.39 eV, and without phonons nothing is absorbed between the two.", "The transition across r²SCAN's least direct gap, at a point near k = (1, 0, 0.04), is forbidden or nearly so: its Kane energy 2|p|²/m is under 0.01 eV. The first transition at that point whose mean Kane energy is 1 eV or more lies 2.09 eV higher.", "The polarisations' onsets lie close together: their spread, from where one reaches 1 per μm to where all do, is 0.02 eV.", "Up to 14 eV, the mean ε₂, smoothed by 0.1 eV, has a peak of 4.1 at 11.2 eV.", "The remaining notes are on the crystal's structure and ground state.", "The magnetic order is undecided, since the lowest states are too close to rank with confidence.", "The gap depends on the order: in r²SCAN and on the same k-points, another state, with opposed spins and no net moment, has a gap that is 0.09 eV wider."]}, "run_times": {"this_property": ["HSE06 single point with band energies (20 atoms, 3×3×3 k-mesh, bands at 5 k-points, spin-polarised): 2.3 min on 16 vCPUs (Intel Xeon).", "r²SCAN single point with independent-particle optics, 2 runs (20 atoms, 6×6×6 k-mesh, spin-polarised): 48 s (1 k-point for the optics, 45 empty bands) and 3.8 min (61 empty bands, k·p interpolation between the k-points) on 16 vCPUs.", "Together these used 1.8 vCPU-hours."]}}